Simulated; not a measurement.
{"formula": "Ag2Ga2Te3Se", "space_group": "C2", "property": "point defect", "of": {"defect": "F on Se's site"}, "method": {"name": "r²SCAN+rVV10 supercell at one k-point, searched from several starting structures in PBEsol, corrected for its size, and set against HSE06's band edges", "program": "VASP 6.6.1, with our DFT code for the band edges and the permittivity, and pydefect 0.10.1 for the correction", "known_error": "Twenty donors' levels were 0.15 eV from measured ones on average, but the seven deeper than 0.1 eV were 0.4 off and the worst 1.4; formation energies were 0.5 eV off for Schottky and Frenkel pairs, nearly all in halides, and a like calculation of neutral oxygen vacancies was 0.8 eV off."}, "notes": ["Charges from +1 to −1 were calculated, in a supercell of 48 atoms whose images lie 11.6 Å apart. There, at one mean-value k-point, away from Γ, VASP relaxed twelve defect structures with PBEsol, and then, with r²SCAN+rVV10, the best at each charge that the defect held. A relaxation stops, often at its first step in the second functional, once it is predicted to gain under 4 meV more in the first or 8 meV in the second, and that gain is counted. One that runs out of steps may have up to 50 meV left. The size correction (after Kumagai and Oba) uses a static permittivity of 11.6 to 12.0 by axis.", "F₂ is taken as no richer than at 1000 K and 1 bar, and all else is at 0 K.", "Only the nearest neighbours are listed, so longer bonds may be left out.", "The remaining notes are on the crystal's structure and ground state.", "r²SCAN+rVV10 puts Cu's and Ag's filled d levels too high, so such a compound's gap is typically 0.6 to 1.1 eV too narrow, and can close.", "With spin–orbit coupling a gap in r²SCAN+rVV10 is usually too narrow, so it needn't be nearer the real one than the gap without."], "structure": {"cell": {"a": 13.197, "b": 6.291, "c": 6.198, "beta": 117.02}, "sites": [["Ag", "4c", 0.1179, 0, 0.857], ["Ga", "4c", 0.1218, 0.4778, 0.3822], ["Te", "2a", 0, 0.7118, 0], ["Te", "4c", 0.2499, 0.7345, 0.7341], ["Se", "2b", 0, 0.2663, 0.5]], "relaxed_in": "r²SCAN+rVV10", "starting_structure": "a calculated one from the Open Quantum Materials Database"}, "values": {"host_band_gap_eV": 1.26, "stable_charges": [1, -1], "transition_levels": [{"charges": "+1/-1", "above_valence_band_eV": 0.72, "below_conduction_band_eV": 0.53}], "formation_energy_with_fermi_level_at_valence_band_top_eV": {"+1": 1.14, "0": 2.19, "-1": 2.59}, "formation_energy_with_fermi_level_in_mid_gap_eV": 1.77, "growth_for_these_energies": {"favours_the_defect": "most", "chemical_potentials_from_elements_at_0_K_eV": {"F": -3.69, "Se": -0.68}, "in_equilibrium_with": ["the phases into which the crystal would decompose, in its place", "elemental Ag", "solid Ag₂Te from the Materials Project", "solid Ga₂Se₃ from the Materials Project", "solid AgGaTe₂ from the Materials Project", "solid GaF₃ from the Materials Project"]}, "capture_of_a_carrier": {"charge_before": 0, "captures": "electron", "zero_phonon_line_eV": 0.85, "relaxation_energy_eV": 0.85, "mean_phonon_energy_meV": 15, "huang_rhys_factor": 58.1, "classical_barrier_to_nonradiative_capture_eV": 0.0, "emission_peak_if_radiative_eV": null, "emission_width_at_300_K_eV": null}}, "ground_state": {"method": "r²SCAN+rVV10", "program": "our DFT code", "energy_above_hull_meV_per_atom": 9, "magnetic_order": "none"}, "notes_on_the_results": {"notes": ["Aligned by the mean electrostatic potential, HSE06's valence-band top lies 0.28 eV below r²SCAN+rVV10's, and its conduction-band bottom 0.23 eV above r²SCAN+rVV10's, whose gap is 0.75 eV with the supercell's settings. These values leave out spin–orbit coupling, which narrows the ground state's gap by 0.14 eV. Unless it is said below, a deep level stays put while those edges move, so its depth changes by that edge's shift.", "The level (+1/−1) takes more than one electron at once (negative U), and there the charge 0 lies 0.32 eV higher.", "At a charge of +1, it has 2 Ga at 2.00 Å, where Se had 2 Ga at 2.44 Å and 2 Ag at 2.65 Å (of which 2 Ag are now 3.99 to 4.05 Å away), and lies 0.9 Å off the site, and 2 Ag atoms have moved 0.7 Å away from the defect's site. At a charge of −1, it has 2 Ga at 1.90 to 2.16 Å, where Se had 2 Ga at 2.44 Å and 2 Ag at 2.65 Å (of which 2 Ag are now 3.51 to 3.71 Å away), and lies 1.0 Å off the site, and one Ga atom has moved 1.6 Å towards the defect's site.", "These energies put the crystal 9 meV per atom above its competing phases of other formulas, which is within the functional's error, so it is taken as level with them, which narrows the chemical potentials' range or fixes them.", "At a charge of 0 the defect can capture an electron from the conduction-band bottom, which frees 0.85 eV. The atoms then move, by 12.5 amu^½ Å in mass-weighted distance, and give 0.85 eV to phonons, so the emission peaks at 0.00 eV. Of that relaxation, 0.05 eV is the correction for the cell's size, mostly for the ions' polarisation beyond it. The motion and its forces are only those within the cell. By the forces that set off that motion, the phonons' mean energy is 15 meV, and so the Huang–Rhys factor is 58. That makes the band 0.26 eV wide at half its height in the cold, and 0.50 eV at 300 K. The two states' parabolas cross 0.00 eV up, which is the classical barrier to capture without light. Any error in HSE06's gap passes into these energies. This capture is at the level (0/−1), 0.40 eV above the valence-band top and 0.85 eV below the conduction-band bottom. That isn't among the levels above, since the state at a charge of 0 misses being stable by 0.32 eV where it comes nearest. In that state, with one unpaired electron and 52% of the atoms' spin on one Ga and one Te, it has 2 Ga at 1.88 to 2.19 Å, where Se had 2 Ga at 2.44 Å and 2 Ag at 2.65 Å (of which 2 Ag are now 3.52 to 3.57 Å away), and lies 0.8 Å off the site. Stiff modes rule the phonons' mean energy, so the Huang–Rhys factor is a lower bound. By these energies so much of what the capture frees goes to phonons that it would hardly give light, so its peak and width are only for information. In our tests in GaN, this method's emission peaks were 0.15 to 0.9 eV too low."]}, "run_times": {"this_property": ["Our DFT code, r²SCAN single point, 2 runs (8 atoms): 12 s (48 k-points) and 27 s (180 k-points) on 4 vCPUs (AMD EPYC).", "Our DFT code, r²SCAN single point with band energies (8 atoms, 120 k-points, bands at 157 k-points): 16 s on 16 vCPUs (AMD EPYC).", "Our DFT code, r²SCAN single point with band energies, 2 runs (8 atoms): 22 s (120 k-points, bands at 5 k-points) and 23 s (75 k-points, bands at 4 k-points) on 4 vCPUs (AMD EPYC).", "Our DFT code, HSE06 single point with band energies (8 atoms, 75 k-points, bands at 1 k-point): 2.2 min on 16 vCPUs (AMD EPYC).", "Our DFT code, HSE06 single point (8 atoms, 75 k-points): 2.1 min on 16 vCPUs (AMD EPYC).", "Our DFT code, r²SCAN DFPT Γ-point phonons, permittivity and Born charges with their ground state (8 atoms, 180 k-points, further k-points of its own for the field's response): 4.6 min on 16 vCPUs (AMD EPYC).", "pydefect, finite-size charge corrections, 14 runs: 2 to 3 s each on 4 vCPUs (AMD EPYC), summing to 36 s.", "Its runs, timed or not, include those on the perfect crystal, and any on an element, but not those behind its hull of competing phases."]}}